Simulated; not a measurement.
{"formula": "ScCr2HfS6", "space_group": "R3", "property": "Bader charges", "method": {"name": "r²SCAN, with Bader's analysis of the density", "program": "our DFT code", "known_error": "In our tests on over 100 crystals, our DFT code's and VASP's mean charges of an element differed by 0.01 e in the median, and by about 0.3 e at most, in perchlorates, where our DFT code's match a calculation with all the electrons."}, "notes": ["A Bader charge is not an oxidation state: in a salt it's usually smaller, and in an alloy it also counts how the atoms share the space.", "Our own script averages the atoms' charges, and gives any maximum of the density on a bond between two like atoms of a non-metal or metalloid to those atoms.", "Electrons between the atoms, as in an electride, count as an atom's unless the density has a maximum there.", "The values leave out spin–orbit coupling.", "The remaining notes are on the crystal's structure and ground state.", "Without a U, r²SCAN can turn an insulating sulfide or selenide with moments into a metal, as r²SCAN did GaV₄S₈ in our tests, though most such metals had no gap in HSE06 either.", "r²SCAN can give a metal moments that are too large, or that the real one lacks, and can choose the wrong order."], "caution": "The crystal's structure or ground state is in some doubt; see the notes after the results.", "structure": {"cell": {"a": 6.257, "c": 17.271}, "sites": [["Sc", "3a", 0, 0, 0], ["Cr", "3a", 0, 0, 0.187], ["Cr", "3a", 0, 0, 0.6882], ["Hf", "3a", 0, 0, 0.5018], ["S", "9b", 0.0246, 0.3475, 0.7636], ["S", "9b", 0.0309, 0.6858, 0.2628]], "relaxed_in": "r²SCAN", "starting_structure": "a calculated one from the Alexandria database"}, "values": {"mean_charges_e": {"Sc": 1.88, "Cr": 1.34, "Hf": 2.27, "S": -1.14}, "mean_basin_volumes_Å3": {"Sc": 10.1, "Cr": 10.5, "Hf": 12.2, "S": 25.3}}, "ground_state": {"method": "r²SCAN", "program": "our DFT code", "energy_above_hull_meV_per_atom": 67, "magnetic_order": "ferromagnetic"}, "notes_on_the_results": {"notes": ["The remaining notes are on the crystal's structure and ground state.", "The Cr ions lie on a symmetry axis and, by a rough count from the net moment, may have their d level partly filled, and no run started from a Jahn–Teller distortion that alternates from ion to ion. So r²SCAN could have missed a gap that needs such a distortion, or an order of the orbitals or charges."]}, "run_times": {"this_property": ["Our DFT code, r²SCAN single point with Bader charges (10 atoms, 8×8×8 k-mesh, spin-polarised): 55 s on 16 vCPUs (AMD EPYC)."]}}